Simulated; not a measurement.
{"material": "Ir₂Si on α-Ga₂O₃(0001)", "family": "contacts to zinc oxide and gallium oxide", "design": {"semiconductor": "alpha-Ga2O3", "face": "(0001)", "contact": "Ir2Si"}, "name": "Ir₂Si on α-Ga₂O₃(0001)", "semiconductor": "alpha-Ga2O3", "semiconductor_face": "(0001)", "contact": "Ir2Si", "contact_structure": "Co₂Si type", "contact_space_group": "Pnma", "spin": "none, so any magnetic order is left out", "terminating_element": null, "segregated_element": null, "method": "Periodic cells of alternating semiconductor and contact, each with two interfaces and its own orientation of the contact, which takes the strain. The learned potential PET-MAD chose each cell's endings and arrangement. Our DFT code then relaxed all but the semiconductor's middle in r²SCAN (PAW, 480 eV). A barrier joins r²SCAN's Fermi level to the bulk's HSE06 band edges through the electrostatic potential in that middle, with spin–orbit coupling in the valence edge. It and the interface energy are means of the cell's two interfaces. The interface energy is against the bulk semiconductor and the strained contact, whose strain energy is the learned potential's, at the chemical potentials given, which are in the middle of any range that is left free, and against the pure element for any added atoms. That with no reservoir has each cell at the potentials that favour it least, of those that the two crystals allow. A relaxation has settled once its forces are under 0.12 eV/Å and the next step promises under 0.03 eV, or once they are under 0.35 eV/Å and two steps have gained under 0.03 eV.", "check_against_measurements": {"summary": "This method failed its comparison with measurements on such contacts. Against published electron barriers of 28 contacts on ZnO and β-Ga₂O₃, it was 0.57 eV off (root mean square), and 0.28 eV too low on average. The difference between two contacts was 0.75 eV off, which is worse than the 0.25 eV of predicting none, as it makes barriers vary with the metal far more than measured ones do. Compounds and interface energies are unchecked. That comparison came before the search was made to favour stoichiometric faces, and a rerun of most of its cases was still worse than predicting none. The calculated gaps of ZnO and β-Ga₂O₃ are only 2.50 and 4.19 eV, against a measured 3.35 (as quoted in Allen's thesis, University of Canterbury, 2008) and 4.88 (as quoted by Mock et al., Physical Review B 96, 245205, 2017), so hole barriers are probably too low. So these values are this method's, and aren't known to be a real contact's.", "properties": {}}, "notes": ["every interface is clean and at 0 K; the search lets the outer 3 to 4 Å of each crystal mix, which for a reactive metal can take up most or all of the contact, as that may be only 11 Å thick", "the search is short and can miss the lowest arrangement, and the barriers have no image lowering or band bending", "the k-mesh is shifted to leave out the zone's centre, so states at a band's very edge aren't sampled; a negative barrier means that the Fermi level lies in the band, and its size is rough", "VASP supplied the band edges' small steps from the k-mesh to the true extrema, and the spin–orbit shift", "in choosing the cells, any more or less O than a stoichiometric face has was priced at whichever end of the semiconductor's range of chemical potentials favours it least"], "caution": "Some of these results are doubtful; see the notes after them.", "electron_barrier_eV": 0.47, "hole_barrier_eV": 4.15, "hse06_band_gap_eV": 4.62, "interface_energy_J_per_m2": 1.06, "interface_energy_with_no_reservoir_J_per_m2": 1.68, "values_are": "means over the cells", "cells_without_a_result": 0, "barrier_standard_error_eV": 0.53, "barrier_standard_error_is": "from the difference between a cell's two interfaces", "chemical_potentials_against_the_elements_eV": {"Ga": -2.59, "O": -1.72, "Ir": -0.37, "Si": -0.74}, "cells": [{"contact_face": "(011)", "contact_strains_percent": [-0.1, -5.6], "area_angstrom2": 43.0, "formula": "Ga40Ir28O60Si18", "electron_barrier_eV": 0.73, "hole_barrier_eV": 3.89, "interface_energy_J_per_m2": 0.94, "k_mesh": [6, 4, 1], "largest_force_eV_per_angstrom": 0.053, "relaxation_settled": true, "thickest_mixed_layer_angstrom": 0.4, "contact_atoms": 46, "contact_atoms_over_3.6_angstrom_from_the_semiconductors": 34, "structure_from_the_learned_potential": {"lattice_angstrom": [[4.984, 0.0, 0.0], [0.0, 8.633, 0.0], [2.337, -1.456, 38.703]], "species": ["Ir", "Ir", "Ir", "Ir", "Ir", "Si", "Si", "Ir", "Si", "Si", "Ir", "Ir", "Ga", "Si", "Ga", "O", "O", "O", "O", "O", "O", "Ga", "Ga", "Ga", "Ga", "O", "O", "O", "O", "O", "O", "Ga", "Ga", "Ga", "Ga", "O", "O", "O", "O", "O", "O", "Ga", "Ga", "Ga", "Ga", "O", "O", "O", "O", "O", "O", "Ga", "Ga", "Ga", "Ga", "O", "O", "O", "O", "O", "O", "Ga", "Ga", "Ga", "Ga", "O", "O", "O", "O", "O", "O", "Ga", "Ga", "Ga", "Ga", "O", "O", "O", "O", "O", "O", "Ga", "Ga", "Ga", "Ga", "O", "O", "O", "O", "O", "O", "Ga", "Ga", "Ga", "Ga", "O", "O", "O", "O", "O", "O", "Ga", "Ga", "Ga", "Ga", "O", "O", "O", "O", "O", "O", "Ga", "Si", "Ga", "Si", "Ir", "Si", "Ir", "Ir", "Si", "Si", "Ir", "Ir", "Ir", "Ir", "Ir", "Ir", "Ir", "Si", "Si", "Si", "Si", "Ir", "Ir", "Ir", "Ir", "Ir", "Ir", "Ir", "Ir", "Si", "Si", "Si", "Si", "Ir", "Ir"], "cartesian_positions_angstrom": [[1.214, 5.974, -14.787], [3.61, 1.701, -14.75], [1.138, 2.323, -14.609], [3.68, 6.647, -14.559], [2.894, 4.17, -13.487], [0.551, 8.527, -13.131], [0.334, 4.212, -13.281], [3.079, 8.521, -12.581], [2.279, 6.303, -12.458], [2.179, 2.082, -12.377], [4.749, 2.146, -12.309], [4.905, 6.26, -12.247], [3.003, 8.55, -10.172], [4.846, 5.896, -9.951], [0.008, 2.706, -9.946], [3.992, 4.517, -9.393], [4.13, 7.233, -9.206], [3.991, 1.3, -9.058], [1.595, 2.884, -8.964], [1.664, 0.173, -8.949], [1.138, 5.731, -8.872], [2.425, 4.391, -8.263], [0.033, 8.621, -8.08], [2.438, 1.515, -7.748], [0.058, 5.745, -7.224], [3.226, 5.679, -6.878], [3.275, 3.049, -6.856], [3.48, 8.669, -6.761], [0.772, 1.317, -6.722], [0.76, 7.357, -6.687], [0.991, 4.278, -6.66], [-0.039, 2.835, -5.918], [2.528, 7.26, -5.905], [4.99, 0.034, -5.287], [2.472, 4.285, -5.314], [1.743, 8.506, -4.484], [4.216, 1.586, -4.494], [1.508, 2.862, -4.485], [4.214, 4.209, -4.536], [1.739, 5.889, -4.531], [4.017, 7.191, -4.521], [2.492, 1.439, -3.657], [0.0, 5.755, -3.657], [0.0, 2.878, -3.064], [2.492, 7.194, -3.064], [0.757, 4.445, -2.24], [3.249, 2.75, -2.24], [0.979, 1.439, -2.24], [3.249, 0.128, -2.24], [0.757, 7.066, -2.24], [3.471, 5.755, -2.24], [2.492, 4.316, -1.417], [0.0, 0.0, -1.417], [2.492, 1.439, -0.823], [0.0, 5.755, -0.823], [4.228, 1.311, 0.0], [1.736, 3.006, 0.0], [4.005, 4.316, 0.0], [1.736, 5.627, 0.0], [4.228, 7.322, 0.0], [1.513, 8.633, 0.0], [0.0, 2.878, 0.823], [2.492, 7.194, 0.823], [2.492, 4.316, 1.417], [4.984, 8.633, 1.417], [3.249, 5.884, 2.24], [0.757, 4.188, 2.24], [3.471, 2.878, 2.24], [0.757, 1.567, 2.24], [3.249, 8.505, 2.24], [0.979, 7.194, 2.24], [0.0, 5.755, 3.064], [2.492, 1.439, 3.064], [0.0, 2.878, 3.657], [2.492, 7.194, 3.657], [1.732, 2.745, 4.502], [4.232, 4.441, 4.507], [1.516, 5.76, 4.5], [4.223, 7.065, 4.5], [1.74, 0.126, 4.509], [4.008, 1.44, 4.504], [2.492, 4.316, 5.302], [4.983, 8.631, 5.294], [0.005, 5.759, 5.895], [2.491, 1.434, 5.895], [1.004, 4.327, 6.737], [3.265, 5.625, 6.749], [0.753, 7.32, 6.746], [3.245, 2.996, 6.749], [3.472, 8.632, 6.758], [0.758, 1.32, 6.762], [4.989, 2.912, 7.492], [2.49, 7.173, 7.556], [4.974, 8.609, 8.123], [2.531, 4.331, 8.165], [1.73, 8.486, 8.945], [4.277, 4.192, 8.966], [1.746, 5.856, 9.003], [1.587, 2.868, 9.023], [3.992, 7.206, 9.037], [4.246, 1.559, 9.032], [2.495, 1.356, 9.704], [0.049, 5.796, 9.916], [0.072, 2.851, 10.285], [2.509, 7.184, 10.409], [0.812, 7.126, 11.134], [1.024, 1.482, 11.243], [3.433, 5.782, 11.271], [3.247, 0.247, 11.301], [0.475, 4.38, 11.336], [3.39, 3.001, 11.452], [0.037, 8.521, 12.043], [3.97, 4.49, 12.128], [2.433, 1.736, 12.517], [1.382, 4.214, 14.347], [3.899, 4.283, 14.426], [2.734, 8.27, 14.485], [0.209, 8.509, 14.47], [2.147, 1.959, 14.911], [4.551, 6.363, 15.303], [4.61, 2.082, 15.38], [1.967, 6.253, 15.594], [0.777, 3.902, 16.61], [3.62, 8.27, 16.703], [1.152, 0.216, 16.995], [3.26, 4.406, 17.091], [0.195, 6.353, 17.824], [4.292, 2.006, 17.902], [2.551, 6.543, 18.034], [1.944, 2.298, 17.948], [5.087, 8.599, 19.15], [4.384, 4.345, 19.168], [2.722, 0.149, 19.286], [1.73, 4.506, 19.358], [3.588, 6.404, 20.221], [0.915, 2.032, 20.209], [3.404, 2.696, 20.578], [1.094, 7.008, 20.657], [0.118, 4.632, 21.622], [4.32, 0.261, 21.602], [2.503, 4.825, 21.71], [1.955, 0.395, 21.728], [5.072, 6.907, 22.925], [4.45, 2.54, 22.766], [2.742, 7.013, 23.122], [1.79, 2.7, 22.807]]}, "structure_relaxed_in_r2scan": {"lattice_angstrom": [[4.984, 0.0, 0.0], [0.0, 8.633, 0.0], [2.249, -1.359, 38.684]], "species": ["Ir", "Ir", "Ir", "Ir", "Ir", "Si", "Si", "Ir", "Si", "Si", "Ir", "Ir", "Ga", "Si", "Ga", "O", "O", "O", "O", "O", "O", "Ga", "Ga", "Ga", "Ga", "O", "O", "O", "O", "O", "O", "Ga", "Ga", "Ga", "Ga", "O", "O", "O", "O", "O", "O", "Ga", "Ga", "Ga", "Ga", "O", "O", "O", "O", "O", "O", "Ga", "Ga", "Ga", "Ga", "O", "O", "O", "O", "O", "O", "Ga", "Ga", "Ga", "Ga", "O", "O", "O", "O", "O", "O", "Ga", "Ga", "Ga", "Ga", "O", "O", "O", "O", "O", "O", "Ga", "Ga", "Ga", "Ga", "O", "O", "O", "O", "O", "O", "Ga", "Ga", "Ga", "Ga", "O", "O", "O", "O", "O", "O", "Ga", "Ga", "Ga", "Ga", "O", "O", "O", "O", "O", "O", "Ga", "Si", "Ga", "Si", "Ir", "Si", "Ir", "Ir", "Si", "Si", "Ir", "Ir", "Ir", "Ir", "Ir", "Ir", "Ir", "Si", "Si", "Si", "Si", "Ir", "Ir", "Ir", "Ir", "Ir", "Ir", "Ir", "Ir", "Si", "Si", "Si", "Si", "Ir", "Ir"], "cartesian_positions_angstrom": [[1.268, 5.942, -14.784], [3.617, 1.66, -14.721], [1.152, 2.31, -14.586], [3.72, 6.63, -14.538], [2.946, 4.161, -13.438], [0.496, 8.522, -13.154], [0.45, 4.2, -13.211], [3.071, 8.495, -12.558], [2.3, 6.257, -12.441], [2.178, 2.078, -12.367], [4.747, 2.136, -12.298], [4.919, 6.256, -12.227], [3.002, 8.548, -10.158], [4.856, 5.904, -9.95], [0.039, 2.68, -9.947], [4.018, 4.536, -9.333], [4.141, 7.224, -9.159], [3.996, 1.302, -9.023], [1.601, 2.885, -8.923], [1.679, 0.17, -8.904], [1.164, 5.747, -8.87], [2.428, 4.405, -8.272], [0.039, 8.624, -8.066], [2.446, 1.52, -7.733], [0.044, 5.747, -7.257], [3.222, 5.67, -6.832], [3.267, 3.05, -6.812], [3.484, 8.67, -6.718], [0.775, 1.318, -6.691], [0.752, 7.344, -6.661], [0.975, 4.299, -6.637], [-0.035, 2.843, -5.916], [2.521, 7.258, -5.904], [4.985, 0.034, -5.284], [2.474, 4.288, -5.319], [1.739, 8.505, -4.464], [4.219, 1.586, -4.471], [1.511, 2.869, -4.465], [4.209, 4.206, -4.505], [1.742, 5.886, -4.502], [4.011, 7.195, -4.491], [2.492, 1.439, -3.657], [0.0, 5.755, -3.657], [0.0, 2.878, -3.064], [2.492, 7.194, -3.064], [0.757, 4.445, -2.24], [3.249, 2.75, -2.24], [0.979, 1.439, -2.24], [3.249, 0.128, -2.24], [0.757, 7.066, -2.24], [3.471, 5.755, -2.24], [2.492, 4.316, -1.417], [0.0, 0.0, -1.417], [2.492, 1.439, -0.823], [0.0, 5.755, -0.823], [4.228, 1.311, 0.0], [1.736, 3.006, 0.0], [4.005, 4.316, 0.0], [1.736, 5.627, 0.0], [4.228, 7.322, 0.0], [1.513, 8.633, 0.0], [0.0, 2.878, 0.823], [2.492, 7.194, 0.823], [2.492, 4.316, 1.417], [4.984, 8.633, 1.417], [3.249, 5.884, 2.24], [0.757, 4.188, 2.24], [3.471, 2.878, 2.24], [0.757, 1.567, 2.24], [3.249, 8.505, 2.24], [0.979, 7.194, 2.24], [0.0, 5.755, 3.064], [2.492, 1.439, 3.064], [0.0, 2.878, 3.657], [2.492, 7.194, 3.657], [1.737, 2.743, 4.478], [4.229, 4.441, 4.481], [1.516, 5.753, 4.477], [4.228, 7.063, 4.478], [1.736, 0.125, 4.487], [4.009, 1.432, 4.48], [2.494, 4.312, 5.306], [4.983, 8.625, 5.304], [0.009, 5.75, 5.898], [2.496, 1.424, 5.897], [1.006, 4.311, 6.706], [3.264, 5.616, 6.718], [0.763, 7.31, 6.722], [3.256, 2.989, 6.717], [3.48, 8.619, 6.732], [0.757, 1.312, 6.725], [4.997, 2.897, 7.494], [2.497, 7.16, 7.568], [4.983, 8.594, 8.132], [2.541, 4.311, 8.167], [1.746, 8.488, 8.902], [4.29, 4.175, 8.927], [1.755, 5.837, 8.972], [1.591, 2.842, 8.98], [3.997, 7.184, 9.004], [4.25, 1.547, 8.998], [2.506, 1.338, 9.729], [0.064, 5.773, 9.913], [0.089, 2.822, 10.274], [2.537, 7.168, 10.426], [0.822, 7.121, 11.079], [1.058, 1.462, 11.212], [3.452, 5.752, 11.25], [3.273, 0.21, 11.26], [0.49, 4.359, 11.296], [3.406, 2.969, 11.414], [0.053, 8.488, 12.05], [3.989, 4.454, 12.126], [2.436, 1.748, 12.539], [1.398, 4.226, 14.354], [3.923, 4.257, 14.416], [2.734, 8.273, 14.428], [0.236, 8.495, 14.454], [2.174, 1.971, 14.918], [4.504, 6.374, 15.272], [4.643, 2.045, 15.374], [1.95, 6.275, 15.55], [0.747, 3.916, 16.601], [3.563, 8.358, 16.653], [1.106, 0.269, 16.997], [3.23, 4.452, 17.058], [0.11, 6.418, 17.732], [4.242, 2.069, 17.911], [2.464, 6.628, 18.005], [1.912, 2.35, 18.01], [5.024, 8.601, 19.148], [4.361, 4.385, 19.133], [2.674, 0.202, 19.28], [1.679, 4.58, 19.305], [3.591, 6.453, 20.148], [0.86, 2.099, 20.201], [3.354, 2.79, 20.585], [1.084, 7.096, 20.708], [0.117, 4.701, 21.617], [4.273, 0.353, 21.617], [2.488, 4.914, 21.684], [1.916, 0.505, 21.743], [4.99, 6.966, 22.905], [4.436, 2.6, 22.76], [2.681, 7.082, 23.097], [1.757, 2.776, 22.812]]}}, {"contact_face": "(011)", "contact_strains_percent": [-0.1, -5.6], "area_angstrom2": 43.0, "formula": "Ga40Ir28O60Si19", "electron_barrier_eV": 0.22, "hole_barrier_eV": 4.41, "interface_energy_J_per_m2": 1.18, "rough_electron_barriers_at_the_semiconductors_upper_and_lower_faces_from_the_field_in_its_middle_eV": [1.27, -0.84], "depth_of_the_deepest_atom_whose_bonding_differs_from_the_bulks_angstrom": 3.6, "k_mesh": [6, 4, 1], "largest_force_eV_per_angstrom": 0.085, "relaxation_settled": true, "thickest_mixed_layer_angstrom": 0.5, "contact_atoms": 47, "contact_atoms_over_3.6_angstrom_from_the_semiconductors": 33, "structure_from_the_learned_potential": {"lattice_angstrom": [[4.984, 0.0, 0.0], [0.0, 8.633, 0.0], [0.353, 2.984, 38.909]], "species": ["Ir", "Ir", "Ir", "Ir", "Si", "Si", "Ir", "Si", "Ir", "Si", "Ir", "Ir", "Si", "Ga", "Ga", "Si", "O", "O", "O", "O", "O", "O", "Ga", "Ga", "Ga", "Ga", "O", "O", "O", "O", "O", "O", "Ga", "Ga", "Ga", "Ga", "O", "O", "O", "O", "O", "O", "Ga", "Ga", "Ga", "Ga", "O", "O", "O", "O", "O", "O", "Ga", "Ga", "Ga", "Ga", "O", "O", "O", "O", "O", "O", "Ga", "Ga", "Ga", "Ga", "O", "O", "O", "O", "O", "O", "Ga", "Ga", "Ga", "Ga", "O", "O", "O", "O", "O", "O", "Ga", "Ga", "Ga", "Ga", "O", "O", "O", "O", "O", "O", "Ga", "Ga", "Ga", "Ga", "O", "O", "O", "O", "O", "O", "Ga", "Ga", "Ga", "Ga", "O", "O", "O", "O", "O", "O", "Si", "Ga", "Ga", "Si", "Ir", "Si", "Ir", "Ir", "Si", "Si", "Ir", "Ir", "Ir", "Ir", "Ir", "Ir", "Ir", "Si", "Si", "Si", "Si", "Ir", "Ir", "Ir", "Ir", "Ir", "Ir", "Ir", "Ir", "Si", "Si", "Si", "Si", "Ir", "Ir"], "cartesian_positions_angstrom": [[3.24, 6.271, -14.912], [0.621, 1.912, -14.827], [0.738, 5.578, -14.662], [3.114, 1.28, -14.593], [2.513, 3.578, -13.428], [2.288, 7.971, -13.539], [4.867, 8.027, -13.457], [4.154, 5.739, -12.764], [0.209, 3.672, -12.664], [4.121, 1.61, -12.459], [1.813, 6.042, -12.197], [1.71, 1.236, -12.126], [0.668, 7.913, -11.222], [0.67, 4.391, -10.37], [3.059, 6.344, -10.137], [2.37, 1.654, -9.966], [4.578, 7.676, -9.889], [1.823, 3.148, -9.382], [4.189, 4.998, -9.14], [3.806, 1.62, -9.101], [1.658, 5.714, -8.913], [1.643, 0.568, -8.892], [4.872, 0.247, -8.34], [2.656, 4.312, -8.097], [0.172, 5.764, -7.569], [2.443, 1.369, -7.302], [0.795, 7.379, -6.865], [3.509, 8.548, -6.881], [3.249, 2.992, -6.791], [1.006, 4.279, -6.761], [3.36, 5.62, -6.733], [0.67, 1.371, -6.725], [-0.01, 2.914, -5.857], [2.51, 7.153, -5.929], [4.998, -0.015, -5.353], [2.484, 4.326, -5.279], [1.764, 8.516, -4.582], [4.199, 1.553, -4.546], [1.521, 2.874, -4.512], [4.224, 4.182, -4.507], [1.721, 5.896, -4.538], [4.017, 7.19, -4.539], [2.492, 1.439, -3.657], [0.0, 5.755, -3.657], [0.0, 2.878, -3.064], [2.492, 7.194, -3.064], [0.757, 4.445, -2.24], [3.249, 2.75, -2.24], [0.979, 1.439, -2.24], [3.249, 0.128, -2.24], [0.757, 7.066, -2.24], [3.471, 5.755, -2.24], [2.492, 4.316, -1.417], [0.0, 0.0, -1.417], [2.492, 1.439, -0.823], [0.0, 5.755, -0.823], [4.228, 1.311, 0.0], [1.736, 3.006, 0.0], [4.005, 4.316, 0.0], [1.736, 5.627, 0.0], [4.228, 7.322, 0.0], [1.513, 8.633, 0.0], [0.0, 2.878, 0.823], [2.492, 7.194, 0.823], [2.492, 4.316, 1.417], [4.984, 8.633, 1.417], [3.249, 5.884, 2.24], [0.757, 4.188, 2.24], [3.471, 2.878, 2.24], [0.757, 1.567, 2.24], [3.249, 8.505, 2.24], [0.979, 7.194, 2.24], [0.0, 5.755, 3.064], [2.492, 1.439, 3.064], [0.0, 2.878, 3.657], [2.492, 7.194, 3.657], [1.735, 2.753, 4.502], [4.233, 4.443, 4.5], [1.512, 5.757, 4.497], [4.223, 7.063, 4.496], [1.735, 0.127, 4.496], [4.008, 1.442, 4.497], [2.494, 4.326, 5.301], [4.982, 8.626, 5.302], [-0.005, 5.755, 5.895], [2.495, 1.439, 5.888], [0.765, 1.311, 6.736], [3.471, 0.014, 6.739], [3.246, 3.009, 6.747], [0.753, 7.308, 6.748], [3.248, 5.623, 6.752], [0.975, 4.313, 6.763], [0.003, 2.861, 7.522], [2.483, 7.213, 7.556], [2.498, 4.267, 8.139], [4.975, 0.052, 8.145], [3.987, 7.225, 8.927], [4.202, 1.606, 8.981], [4.265, 4.224, 8.993], [1.666, 8.469, 9.011], [1.8, 5.833, 9.021], [1.543, 2.855, 9.055], [0.027, 5.862, 9.597], [2.454, 1.342, 9.909], [4.931, 2.947, 10.305], [2.575, 7.051, 10.485], [3.217, 0.02, 11.095], [3.725, 5.711, 11.238], [0.913, 6.792, 11.306], [3.34, 2.571, 11.339], [0.881, 1.645, 11.419], [0.791, 4.233, 11.517], [0.115, 5.635, 12.199], [4.276, 0.936, 12.264], [1.911, 3.001, 12.491], [1.425, 0.824, 14.504], [0.198, 5.39, 14.505], [2.74, 5.407, 14.561], [3.945, 0.956, 14.63], [1.985, 3.151, 14.931], [4.55, 7.456, 15.455], [4.542, 3.155, 15.489], [1.993, 7.457, 15.718], [0.814, 1.207, 16.756], [3.635, 5.472, 16.794], [1.162, 4.904, 17.053], [3.297, 0.673, 17.22], [4.309, 3.106, 17.981], [0.212, 7.369, 17.978], [2.56, 7.174, 18.146], [1.964, 2.843, 18.023], [4.404, 0.772, 19.288], [0.11, 5.128, 19.245], [1.736, 0.618, 19.437], [2.735, 4.953, 19.39], [3.599, 7.352, 20.329], [0.922, 3.084, 20.303], [1.096, 6.732, 20.739], [3.411, 2.42, 20.662], [4.324, 4.835, 21.737], [0.146, 0.504, 21.731], [2.515, 0.314, 21.775], [1.953, 4.705, 21.822], [4.465, 2.639, 22.839], [0.12, 6.856, 23.009], [1.803, 2.428, 22.92], [2.766, 6.757, 23.088]]}, "structure_relaxed_in_r2scan": {"lattice_angstrom": [[4.984, 0.0, 0.0], [0.0, 8.633, 0.0], [0.372, 2.964, 38.933]], "species": ["Ir", "Ir", "Ir", "Ir", "Si", "Si", "Ir", "Si", "Ir", "Si", "Ir", "Ir", "Si", "Ga", "Ga", "Si", "O", "O", "O", "O", "O", "O", "Ga", "Ga", "Ga", "Ga", "O", "O", "O", "O", "O", "O", "Ga", "Ga", "Ga", "Ga", "O", "O", "O", "O", "O", "O", "Ga", "Ga", "Ga", "Ga", "O", "O", "O", "O", "O", "O", "Ga", "Ga", "Ga", "Ga", "O", "O", "O", "O", "O", "O", "Ga", "Ga", "Ga", "Ga", "O", "O", "O", "O", "O", "O", "Ga", "Ga", "Ga", "Ga", "O", "O", "O", "O", "O", "O", "Ga", "Ga", "Ga", "Ga", "O", "O", "O", "O", "O", "O", "Ga", "Ga", "Ga", "Ga", "O", "O", "O", "O", "O", "O", "Ga", "Ga", "Ga", "Ga", "O", "O", "O", "O", "O", "O", "Si", "Ga", "Ga", "Si", "Ir", "Si", "Ir", "Ir", "Si", "Si", "Ir", "Ir", "Ir", "Ir", "Ir", "Ir", "Ir", "Si", "Si", "Si", "Si", "Ir", "Ir", "Ir", "Ir", "Ir", "Ir", "Ir", "Ir", "Si", "Si", "Si", "Si", "Ir", "Ir"], "cartesian_positions_angstrom": [[3.206, 6.261, -14.976], [0.547, 1.897, -14.876], [0.693, 5.552, -14.674], [3.038, 1.25, -14.559], [2.443, 3.544, -13.461], [2.295, 7.922, -13.484], [4.827, 7.982, -13.483], [4.065, 5.699, -12.806], [0.126, 3.623, -12.719], [4.054, 1.556, -12.435], [1.728, 6.007, -12.126], [1.608, 1.178, -12.085], [0.604, 7.874, -11.239], [0.61, 4.305, -10.468], [3.016, 6.322, -10.134], [2.304, 1.668, -9.983], [4.539, 7.664, -9.86], [1.792, 3.179, -9.366], [4.238, 4.976, -9.107], [3.732, 1.64, -9.051], [1.75, 5.816, -8.777], [1.606, 0.589, -8.865], [4.832, 0.267, -8.386], [2.687, 4.33, -8.102], [0.213, 5.772, -7.582], [2.449, 1.387, -7.329], [0.8, 7.371, -6.777], [3.516, 8.565, -6.862], [3.25, 3.006, -6.756], [1.018, 4.293, -6.711], [3.403, 5.611, -6.667], [0.686, 1.38, -6.688], [-0.001, 2.922, -5.856], [2.53, 7.147, -5.936], [5.015, -0.017, -5.365], [2.492, 4.332, -5.286], [1.767, 8.516, -4.537], [4.21, 1.551, -4.515], [1.526, 2.887, -4.474], [4.225, 4.175, -4.469], [1.736, 5.893, -4.492], [4.019, 7.203, -4.501], [2.492, 1.439, -3.657], [0.0, 5.755, -3.657], [0.0, 2.878, -3.064], [2.492, 7.194, -3.064], [0.757, 4.445, -2.24], [3.249, 2.75, -2.24], [0.979, 1.439, -2.24], [3.249, 0.128, -2.24], [0.757, 7.066, -2.24], [3.471, 5.755, -2.24], [2.492, 4.316, -1.417], [0.0, 0.0, -1.417], [2.492, 1.439, -0.823], [0.0, 5.755, -0.823], [4.228, 1.311, 0.0], [1.736, 3.006, 0.0], [4.005, 4.316, 0.0], [1.736, 5.627, 0.0], [4.228, 7.322, 0.0], [1.513, 8.633, 0.0], [0.0, 2.878, 0.823], [2.492, 7.194, 0.823], [2.492, 4.316, 1.417], [4.984, 8.633, 1.417], [3.249, 5.884, 2.24], [0.757, 4.188, 2.24], [3.471, 2.878, 2.24], [0.757, 1.567, 2.24], [3.249, 8.505, 2.24], [0.979, 7.194, 2.24], [0.0, 5.755, 3.064], [2.492, 1.439, 3.064], [0.0, 2.878, 3.657], [2.492, 7.194, 3.657], [1.74, 2.758, 4.47], [4.227, 4.447, 4.469], [1.512, 5.754, 4.464], [4.229, 7.068, 4.466], [1.734, 0.131, 4.464], [4.008, 1.438, 4.468], [2.493, 4.33, 5.312], [4.988, 8.628, 5.314], [-0.007, 5.76, 5.901], [2.501, 1.444, 5.896], [0.762, 1.318, 6.693], [3.472, 0.012, 6.709], [3.257, 3.021, 6.712], [0.762, 7.315, 6.708], [3.242, 5.635, 6.718], [0.978, 4.318, 6.723], [0.016, 2.866, 7.528], [2.479, 7.223, 7.576], [2.509, 4.279, 8.144], [4.967, 0.06, 8.159], [4.004, 7.216, 8.897], [4.195, 1.62, 8.934], [4.274, 4.243, 8.958], [1.673, 8.493, 8.965], [1.806, 5.849, 8.992], [1.534, 2.866, 8.99], [0.039, 5.87, 9.632], [2.437, 1.353, 9.926], [4.93, 2.962, 10.292], [2.593, 7.045, 10.522], [3.251, 0.021, 11.056], [3.739, 5.708, 11.232], [0.911, 6.796, 11.279], [3.341, 2.579, 11.278], [0.904, 1.654, 11.343], [0.805, 4.253, 11.474], [0.131, 5.634, 12.228], [4.304, 0.943, 12.254], [1.938, 3.028, 12.479], [1.47, 0.825, 14.504], [0.2, 5.428, 14.514], [2.728, 5.425, 14.541], [3.988, 1.012, 14.606], [2.025, 3.164, 14.893], [4.488, 7.484, 15.49], [4.6, 3.187, 15.512], [1.954, 7.449, 15.688], [0.822, 1.229, 16.74], [3.591, 5.435, 16.775], [1.13, 4.878, 17.062], [3.295, 0.638, 17.175], [4.286, 3.064, 18.002], [0.176, 7.336, 17.938], [2.513, 7.14, 18.136], [1.957, 2.82, 18.093], [4.4, 0.769, 19.254], [0.069, 5.133, 19.24], [1.717, 0.588, 19.396], [2.71, 4.928, 19.403], [3.6, 7.335, 20.288], [0.89, 3.059, 20.319], [1.087, 6.679, 20.773], [3.38, 2.362, 20.691], [4.286, 4.798, 21.766], [0.163, 0.479, 21.712], [2.506, 0.27, 21.754], [1.937, 4.65, 21.844], [4.46, 2.615, 22.841], [0.062, 6.844, 22.989], [1.78, 2.405, 22.977], [2.727, 6.739, 23.097]]}}], "notes_on_the_results": {"notes": ["at electron barriers under 0.27 eV the Fermi level is inside r²SCAN's own conduction band, whose electrons may hold the barrier up", "the search could add or remove atoms at the chemical potentials given, as if from a reservoir, and the interface energy includes what that gained; had the two crystals been their only source, with pure elements left over, the same cells would give 1.68 J/m², or less if those elements reacted in turn"]}, "run_times": ["structure search with the learned potential PET-MAD, 2 runs (146 to 147 atoms): 696 to 913 s each on 16 vCPUs (AMD EPYC).", "r²SCAN relaxation in our DFT code, 2 runs (146 to 147 atoms): 281 to 375 s each on 16 vCPUs (AMD EPYC).", "r²SCAN single point in our DFT code (146 atoms): 884 s on 16 vCPUs (AMD EPYC).", "r²SCAN single point in our DFT code (147 atoms): 254 s on 16 vCPUs (AMD EPYC)."]}